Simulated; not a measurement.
{"formula": "Tl4O3", "space_group": "P2_1/m", "property": "Seebeck coefficient against doping and temperature", "of": {"carriers": "holes"}, "method": {"name": "Boltzmann equation at a constant relaxation time, on HSE06's bands with spin–orbit coupling, as our own script fitted them to its levels and r²SCAN's", "program": "The DFT code and BoltzTraP2 26.3.1", "known_error": "In our tests on 16 doped crystals with gaps under 1 eV in r²SCAN, it missed 66 measured coefficients by 20 μV/K in the median, and nine in ten by under 70. Our checks add no k-points between the lines that a note describes, so a value can occasionally be off by several times what they show, above all where many bands cross near an edge, as in a supercell."}, "notes": ["Each mass is that of one parabolic band with as many holes and the same conductivity or Seebeck coefficient.", "The values without an axis are for grains of all orientations side by side. In so low a symmetry the axes are the conductivity's principal ones, which are found anew at each doping and temperature.", "While one sign of carrier conducts, the coefficient depends on how the relaxation time changes with energy, and not on its length. The second set of values has scattering in proportion to the density of states, which in doped crystals missed measurements by more, nearly always falling short, and sometimes had the wrong sign.", "Doping only moves the Fermi level in the static crystal's bands, which is crude at 10²¹ per cm³. Phonon drag and polarons are left out, and whether the crystal can be so doped or so heated isn't calculated."], "caution": "Some of these results are doubtful; see the notes after them.", "values": {"net_doping_per_cm3": [1e+18, 1e+19, 1e+20, 1e+21], "seebeck_coefficient_microvolt_per_K": {"300 K": [509, 314, 147, 65], "600 K": [639, 442, 256, 111], "900 K": [693, 510, 316, 142]}, "seebeck_coefficient_with_scattering_by_density_of_states_microvolt_per_K": {"300 K": [448, 253, 78, 10], "600 K": [542, 345, 156, 32], "900 K": [529, 411, 219, 64]}, "seebeck_coefficient_by_axis_microvolt_per_K": {"best conducting": {"300 K": [504, 308, 137, 66], "600 K": [627, 430, 247, 112], "900 K": [688, 508, 324, 143]}, "second": {"300 K": [517, 322, 160, 69], "600 K": [654, 457, 270, 116], "900 K": [705, 518, 316, 147]}, "third": {"300 K": [509, 313, 145, 57], "600 K": [636, 439, 250, 102], "900 K": [683, 502, 308, 135]}}, "conductivity_over_relaxation_time_1e18_per_ohm_m_s": {"300 K": [0.039, 0.39, 3.6, 27], "600 K": [0.032, 0.32, 3.1, 24], "900 K": [0.026, 0.26, 2.5, 21]}, "conductivity_over_relaxation_time_by_axis_1e18_per_ohm_m_s": {"best conducting": {"300 K": [0.048, 0.48, 4.4, 32], "600 K": [0.036, 0.36, 3.4, 28], "900 K": [0.029, 0.28, 2.7, 23]}, "second": {"300 K": [0.036, 0.36, 3.5, 30], "600 K": [0.033, 0.33, 3.2, 26], "900 K": [0.028, 0.28, 2.7, 23]}, "third": {"300 K": [0.034, 0.33, 3.1, 20], "600 K": [0.027, 0.27, 2.6, 18], "900 K": [0.022, 0.21, 2.1, 15]}}, "undoped_seebeck_coefficient_microvolt_per_K": {"600 K": -543, "900 K": -414}, "undoped_seebeck_coefficient_with_scattering_by_density_of_states_microvolt_per_K": {"600 K": -947, "900 K": -658}, "undoped_seebeck_coefficient_by_axis_microvolt_per_K": {"best conducting": {"600 K": -637, "900 K": -456}, "second": {"600 K": -540, "900 K": -435}, "third": {"600 K": -399, "900 K": -334}}, "undoped_conductivity_over_relaxation_time_1e18_per_ohm_m_s": {"600 K": 6.2e-05, "900 K": 0.0058}, "undoped_conductivity_over_relaxation_time_by_axis_1e18_per_ohm_m_s": {"best conducting": {"600 K": 7.9e-05, "900 K": 0.0072}, "second": {"600 K": 5.7e-05, "900 K": 0.0052}, "third": {"600 K": 5.1e-05, "900 K": 0.0051}}, "undoped_carriers_of_each_sign_per_cm3": {"600 K": 470000000000000.0, "900 K": 4.9e+16}, "fermi_level_below_the_valence_band_top_eV": {"300 K": [-0.09, -0.03, 0.06, 0.2], "600 K": [-0.24, -0.12, 0.01, 0.18], "900 K": [-0.44, -0.26, -0.07, 0.15]}, "conductivity_mass_in_electron_masses": {"300 K": [0.72, 0.72, 0.77, 1.0], "600 K": [0.87, 0.88, 0.91, 1.2], "900 K": [1.1, 1.1, 1.1, 1.4]}, "seebeck_mass_in_electron_masses": {"300 K": [1.1, 1.1, 1.3, 2.2], "600 K": [1.5, 1.6, 1.7, 2.0], "900 K": [1.8, 1.8, 1.8, 1.9]}, "highest_power_factor_over_relaxation_time_1e10_W_per_m_K2_s": {"300 K": 12, "600 K": 31, "900 K": 43}, "doping_at_that_power_factor_per_cm3": {"300 K": 6e+20, "600 K": 6e+20, "900 K": 7e+20}, "seebeck_coefficient_at_that_power_factor_microvolt_per_K": {"300 K": 82, "600 K": 137, "900 K": 167}, "with_a_coefficient_of_at_least_100_microvolt_per_K": {"highest_power_factor_over_relaxation_time_1e10_W_per_m_K2_s": {"300 K": 11}, "doping_at_that_power_factor_per_cm3": {"300 K": 3e+20}, "seebeck_coefficient_at_that_power_factor_microvolt_per_K": {"300 K": 101}}, "gap_of_these_bands_eV": 1.19}, "structure": {"cell": {"a": 7.572, "b": 3.473, "c": 10.874, "beta": 109.25}, "sites": [["Tl", "2e", 0.075, 0.25, 0.3912], ["Tl", "2e", 0.2763, 0.25, 0.8671], ["Tl", "2e", 0.5663, 0.25, 0.3668], ["Tl", "2e", 0.8044, 0.25, 0.8552], ["O", "2e", 0.1354, 0.25, 0.6111], ["O", "2e", 0.7213, 0.25, 0.5984], ["O", "2e", 0.9767, 0.25, 0.174]], "relaxed_in": "r²SCAN+rVV10", "starting_structure": "a calculated one from the Materials Project"}, "ground_state": {"method": "r²SCAN+rVV10", "program": "dft", "energy_above_hull_meV_per_atom": 0, "magnetic_order": "none"}, "notes_on_the_results": {"notes": ["The bands are r²SCAN's, corrected by a fit to HSE06's own levels at 38 k-points. Near the edges the fit misses a point that is left out of it by about 3 meV, on average.", "The bands have a gap of 1.19 eV, against a gap of 0.89 eV in r²SCAN with spin–orbit coupling.", "Within 0.3 eV of their top, the valence bands have maxima at a point near k = (0.5, 0.19, −0.5) (2 valleys) and at a point near k = (0.5, 0.47, −0.44) (2 valleys, 0.14 eV lower). Here k is in the reciprocal axes of the conventional cell. Valleys with a barrier of under 15 meV between them count as one. Where two bands cross, the interpolation can make the crossing look like a valley.", "The sums count the calculated bands' states within 1.2 eV of the band edges, with BoltzTraP2's limit on the Fermi function's argument (fd._FD_XMAX) set to 60. For the second set, our script finds the mean squared velocity at each energy in bins of 0.005 meV, on up to eight randomly shifted k-meshes.", "BoltzTraP2 interpolated the bands from 1,024 k-points that symmetry leaves distinct, and misses further points near the edges by about 2 meV. The crystal's lattice planes lie up to 10.3 Å apart, so each k-point near a band edge was put on a line of 12 across the zone, at right angles to those planes. As a check, the sums were repeated with lines of half as many, and with a Fourier series that is smoother from one line to the next, each time with other random shifts. That changes the given tables of Seebeck coefficients and conductivities by 2% or less, with a coefficient's size taken as at least 86 μV/K and at most 500.", "The undoped crystal's own electrons and holes change the coefficient by 10 μV/K or more up to 10¹⁸ per cm³ at 900 K, and the second set's often at heavier doping and lower temperature too. Those values hang on the gap, and on giving electrons and holes the same relaxation time.", "The undoped values hang on the gap, and the coefficient above all on the assumption that electrons and holes have the same relaxation time. At 600 and 900 K they hold only for a perfect crystal, since a real one's defects can outnumber so few carriers. At 300 K so few carriers cross the gap that they aren't given.", "The highest power factor is sought among the dopings of 10¹⁷ to 10²¹ per cm³ that give the coefficient the carriers' own sign, and leave the Fermi level within 0.5 eV of the gap. At 300 K its coefficient is under 100 μV/K in size, so the carriers' own conduction of heat would leave a poor thermoelectric.", "The remaining notes are on the crystal's structure and ground state.", "At its size, the gap in r²SCAN+rVV10 is typically 20 to 40% too narrow, by our tests, and can be under half the real one."]}, "run_times": {"this_property": ["r²SCAN single point, 2 runs (14 atoms): 7 s (36 k-points) and 27 s (144 k-points) on 4 vCPUs (Intel Xeon).", "r²SCAN single point with band energies, 2 runs (14 atoms, 36 k-points): 7 s (bands at 58 k-points) and 10 s (bands at 85 k-points) on 16 vCPUs (AMD EPYC).", "r²SCAN single point with band energies (14 atoms, 36 k-points, bands at 49 k-points): 15 s on 4 vCPUs (AMD EPYC).", "r²SCAN+SOC single point with band energies, 8 runs (14 atoms, 36 k-points): from 13 s (bands at 8 k-points) to 33 s (bands at 98 k-points) on 16 vCPUs (AMD EPYC), summing to 3.2 min.", "Gaussian-process model of a hybrid's correction to the bands, 3 runs: 1 to 2 s each on 4 vCPUs (Intel Xeon), summing to 4 s.", "HSE06+SOC single point with band energies, 2 runs (14 atoms, 18 k-points, light settings): 80 s (bands at 12 k-points) and 2.0 min (bands at 18 k-points) on 16 vCPUs (AMD EPYC).", "r²SCAN+SOC single point with band energies, 6 runs (14 atoms, 36 k-points, bands at 96 k-points): 35 to 83 s each on 16 vCPUs (Intel Xeon), summing to 5.9 min.", "BoltzTraP2, band interpolation and Boltzmann transport, 3 runs (14 atoms, 7 bands): from 10 s to 13 s (both of those: 1,024 irreducible k-points) on 4 vCPUs (AMD EPYC), summing to 34 s.", "BoltzTraP2, band interpolation and search for valleys (14 atoms, 7 bands, 454 irreducible k-points): 4 s on 4 vCPUs (AMD EPYC).", "Together these used 3.5 vCPU-hours."]}}